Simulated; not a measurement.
{"title": "The residual resistivity of Ti (hcp) with Al on sites of Ti, 3.1 for each 100 of all its sites", "composition, at.%": {"Ti": 96.9, "Al": 3.1}, "the perfect crystal": "Ti (hcp), P6_3/mmc (194)", "series": ["The residual resistivity of Ti (hcp) with Al on sites of Ti", "The residual resistivity of Ti (hcp) with defects, about 3 for each 100 of all the crystal's sites", "The residual resistivity of metals with Al on sites of the host, about 3 for each 100 of all the crystal's sites"], "method": "The Kubo–Greenwood formula, summed by our own script on the levels and velocities of plane-wave PAW DFT in VASP 6.6.1, in r²SCAN, PBEsol and LDA, all on structures that PBEsol relaxed at 400 eV on 2×2×2 k-points. Each method has one self-consistent run on each cell, on 8 other inequivalent k-points, at 400 eV, with a Gaussian smearing of 0.1 eV and the PBE PAW datasets Al and Ti_pv. The runs have no spin, and no moments were tried. A periodic cell conducts perfectly by itself, so each one's conductivity, as a mean over directions, was summed with an added scattering rate η of 0.1 to 0.5 eV (a Lorentzian's half width), and fitted to 1/(ρ + aη) + cη. The result is the cells' mean ρ, and the extrapolation is our own. The atoms are at rest, so it leaves out phonons, as well as grain boundaries, surfaces, spin–orbit coupling and localisation beyond the cell.", "structures found by": "Three supercells of different shapes each had 192 Ti sites. In each, 6 random Ti atoms were replaced by Al. Each cell was shaken and relaxed on the learned potential PET-MAD, and PBEsol then relaxed its atoms and its cell. The disorder is frozen in, and wasn't annealed. We didn't calculate whether the crystal would hold so much, or would hold it in this form, so a real film may instead have other defects, clusters or a second phase.", "our tests": "We compared about 680 of our results with about 3 defects for each 100 sites, in PBEsol, with the dilute limit by another method and program, which they needn't match exactly. In hosts with ample carriers, about 530 defects with no spin gave a median of 0.99 times that limit, with four fifths between 0.78 and 1.22 times, and all between 0.3 and 2.5. Another 70 weak scatterers, whose limit is under 5 µΩ·cm, gave 0.8 to 2.3 times, and 34 that were run with spin 0.2 to 1.9. In semimetals and other hosts with few carriers, 46 gave 0.1 to 3.3 times. That leaves out the cases that we call unresolved and ten whose guests lay in another place, and no larger amount was compared. The functionals share these errors, so their spread is no bound on them.", "lab check": "This method narrowly passed its lab check on crystals. r²SCAN (or PBEsol, for three with moments) was off by a factor of 1.32 on average, where our limit for passing is 1.35, against the measured residual resistivities of 21 crystals with 2 to 26% of vacancies or solutes. It gave 0.6 to 1.3 times the measured value, but 3.5 times for one nitride whose perfect crystal is unstable. It put in the right order all ten pairs that differ only in amount, and whose measured values differ by over 20%. None had interstitials or exchanged atoms, and none was of NiAl, TiN, Ru, Mo, Rh or Ir.", "doubts": ["Some of these results are doubtful; see the notes after them."], "results": {"r²SCAN": {"the same for the perfect crystal, which should give zero, µΩ·cm": 4.4, "states at the Fermi level, per eV and atom": 0.79, "the perfect crystal's states there": 0.77}}, "the methods' range, as % of their mean": 12, "the resistivity over the number of defects for each 100 of all the sites, µΩ·cm": {"r²SCAN": 16}, "each element's rough share of the states at the Fermi level within the atoms' spheres, in r²SCAN, %": {"Ti": 100, "Al": 0}, "the first cell": {"vectors, Å": [[11.583, 0.004, 9.183], [-5.803, -10.031, 9.194], [5.79, -10.017, -9.186]], "atoms, Å": [["Al", -0.01, -8.34, 1.15], ["Al", 7.23, -9.19, -1.16], ["Al", 7.25, -10.85, -3.43], ["Al", 5.81, -1.68, 3.44], ["Al", 8.68, -3.34, 5.74], ["Al", 1.43, -4.19, -1.16], ["Ti", 1.44, -15.88, 1.15], ["Ti", 2.9, -16.73, 3.45], ["Ti", -0.01, -13.37, 1.16], ["Ti", 1.43, -14.22, 3.45], ["Ti", -0.03, -13.38, 5.76], ["Ti", 1.43, -14.21, 8.04], ["Ti", -1.47, -10.87, 5.76], ["Ti", -0.02, -11.71, 8.07], ["Ti", -2.9, -8.35, 5.75], ["Ti", -1.45, -9.21, 8.04], ["Ti", 2.9, -18.37, 1.16], ["Ti", 4.4, -19.21, 3.42], ["Ti", 4.32, -15.88, 5.75], ["Ti", 5.78, -16.71, 8.05], ["Ti", 2.87, -13.35, 1.15], ["Ti", 4.33, -14.19, 3.45], ["Ti", 2.87, -13.36, 5.74], ["Ti", 4.33, -14.21, 8.04], ["Ti", 1.39, -10.83, 1.14], ["Ti", 2.86, -11.68, 3.45], ["Ti", 1.42, -10.85, 5.75], ["Ti", 2.87, -11.7, 8.04], ["Ti", 1.42, -10.87, 10.35], ["Ti", 2.89, -11.73, 12.63], ["Ti", 1.43, -9.17, 3.43], ["Ti", -0.01, -8.35, 5.72], ["Ti", 1.44, -9.19, 8.04], ["Ti", 0.01, -8.32, 10.31], ["Ti", 1.41, -9.21, 12.64], ["Ti", -1.45, -5.84, 5.75], ["Ti", -0.01, -6.67, 8.03], ["Ti", 4.34, -15.84, 1.15], ["Ti", 5.79, -16.7, 3.45], ["Ti", 2.89, -13.35, -3.45], ["Ti", 4.34, -14.17, -1.15], ["Ti", 7.22, -15.87, 5.75], ["Ti", 8.67, -16.72, 8.04], ["Ti", 5.77, -13.33, 1.15], ["Ti", 7.23, -14.19, 3.45], ["Ti", 5.77, -13.37, 5.75], ["Ti", 7.23, -14.2, 8.04], ["Ti", 5.79, -13.38, 10.34], ["Ti", 7.21, -14.19, 12.67], ["Ti", 4.33, -10.84, -3.47], ["Ti", 5.77, -11.62, -1.15], ["Ti", 4.28, -10.85, 1.18], ["Ti", 5.77, -11.68, 3.45], ["Ti", 4.32, -10.85, 5.75], ["Ti", 5.78, -11.7, 8.05], ["Ti", 4.32, -10.86, 10.33], ["Ti", 5.81, -11.68, 12.61], ["Ti", 2.89, -8.35, -3.45], ["Ti", 4.31, -9.18, -1.12], ["Ti", 2.86, -8.31, 1.15], ["Ti", 4.33, -9.15, 3.44], ["Ti", 2.88, -8.34, 5.75], ["Ti", 4.33, -9.18, 8.04], ["Ti", 2.88, -8.36, 10.34], ["Ti", 4.33, -9.22, 12.64], ["Ti", 8.67, -18.41, 5.74], ["Ti", 10.13, -19.23, 8.03], ["Ti", 1.45, -5.87, 1.12], ["Ti", 2.92, -6.65, 3.47], ["Ti", 1.43, -5.84, 5.74], ["Ti", 2.88, -6.67, 8.04], ["Ti", 7.23, -15.85, 1.15], ["Ti", 8.67, -16.71, 3.45], ["Ti", 0.0, -3.39, 1.14], ["Ti", 1.45, -4.21, 3.4], ["Ti", 5.82, -13.33, -3.44], ["Ti", 7.23, -14.19, -1.12], ["Ti", 10.12, -15.89, 10.34], ["Ti", 0.0, -16.74, 3.44], ["Ti", 8.68, -13.36, 5.75], ["Ti", 10.13, -14.22, 8.04], ["Ti", 8.67, -13.37, 10.35], ["Ti", -1.46, -14.22, 3.46], ["Ti", 7.21, -10.84, 1.11], ["Ti", 8.67, -11.68, 3.45], ["Ti", 7.22, -10.85, 5.74], ["Ti", 8.69, -11.68, 8.04], ["Ti", 7.25, -10.85, 10.33], ["Ti", 8.7, -11.69, 12.64], ["Ti", 7.23, -10.84, 14.91], ["Ti", -2.92, -11.72, 8.05], ["Ti", 5.79, -8.42, -3.45], ["Ti", 5.81, -8.36, 1.14], ["Ti", 7.22, -9.19, 3.42], ["Ti", 5.78, -8.33, 5.74], ["Ti", 7.24, -9.18, 8.04], ["Ti", 5.78, -8.36, 10.34], ["Ti", 7.25, -9.17, 12.63], ["Ti", 5.78, -8.36, 14.92], ["Ti", -4.33, -9.2, 8.06], ["Ti", 4.38, -5.87, -3.47], ["Ti", 5.83, -6.7, -1.16], ["Ti", 4.38, -5.85, 1.17], ["Ti", 5.81, -6.65, 3.45], ["Ti", 4.35, -5.81, 5.75], ["Ti", 5.78, -6.66, 8.03], ["Ti", 4.32, -5.85, 10.33], ["Ti", 5.76, -6.68, 12.63], ["Ti", 10.11, -15.88, 5.75], ["Ti", 11.58, -16.72, 8.04], ["Ti", -2.93, -13.4, 5.76], ["Ti", 4.33, -4.2, -1.14], ["Ti", 2.85, -3.37, 1.12], ["Ti", 4.34, -4.12, 3.45], ["Ti", 2.84, -3.34, 5.77], ["Ti", 4.34, -4.15, 8.04], ["Ti", 8.68, -13.34, 1.15], ["Ti", 10.12, -14.19, 3.44], ["Ti", 1.49, -0.83, 1.21], ["Ti", 2.92, -1.69, 3.48], ["Ti", 8.69, -11.62, -1.14], ["Ti", 0.01, -18.4, 1.15], ["Ti", 7.27, -9.2, -5.7], ["Ti", 11.57, -13.37, 5.73], ["Ti", 1.45, -14.2, -1.15], ["Ti", 10.15, -10.87, 1.18], ["Ti", 11.59, -11.69, 3.45], ["Ti", 10.13, -10.85, 5.74], ["Ti", 11.58, -11.72, 8.02], ["Ti", 10.17, -10.85, 10.34], ["Ti", -0.01, -11.73, 3.48], ["Ti", 8.71, -8.42, -3.45], ["Ti", 10.14, -9.19, -1.12], ["Ti", 8.66, -8.38, 1.13], ["Ti", 10.13, -9.17, 3.46], ["Ti", 8.66, -8.36, 5.73], ["Ti", 10.15, -9.18, 8.05], ["Ti", 8.7, -8.34, 10.34], ["Ti", -1.43, -9.18, 3.44], ["Ti", 1.45, -15.89, 5.72], ["Ti", 8.65, -6.71, -1.16], ["Ti", 7.24, -5.81, 1.16], ["Ti", 8.67, -6.71, 3.4], ["Ti", 7.25, -5.82, 5.74], ["Ti", 8.64, -6.69, 8.03], ["Ti", 7.21, -5.85, 10.34], ["Ti", 8.65, -6.66, 12.67], ["Ti", 13.01, -15.87, 5.75], ["Ti", 2.9, -16.7, -1.13], ["Ti", 5.78, -3.33, 1.16], ["Ti", 7.26, -4.14, 3.45], ["Ti", 5.79, -3.3, 5.74], ["Ti", 7.24, -4.15, 8.02], ["Ti", 11.59, -13.37, 1.14], ["Ti", 13.03, -14.19, 3.44], ["Ti", -1.45, -10.9, 10.35], ["Ti", 10.17, -10.85, -3.48], ["Ti", 11.56, -11.67, -1.15], ["Ti", 13.01, -10.84, 5.74], ["Ti", 2.88, -11.66, -1.15], ["Ti", 11.58, -8.36, 1.16], ["Ti", 13.02, -9.18, 3.45], ["Ti", 11.58, -8.32, 5.77], ["Ti", 1.42, -9.13, -1.14], ["Ti", 10.13, -5.86, 1.14], ["Ti", 11.57, -6.66, 3.45], ["Ti", 10.07, -5.86, 5.72], ["Ti", 11.55, -6.65, 8.05], ["Ti", 10.09, -5.88, 10.36], ["Ti", 0.01, -6.69, 3.44], ["Ti", 2.91, -13.38, 10.34], ["Ti", 10.12, -4.16, 3.44], ["Ti", 10.13, -4.2, 8.01], ["Ti", 8.71, -3.36, 10.31], ["Ti", -1.43, -4.16, 3.45], ["Ti", 7.23, -0.87, 5.74], ["Ti", 8.72, -1.7, 8.03], ["Ti", 13.05, -10.87, 1.14], ["Ti", 14.49, -11.68, 3.43], ["Ti", 5.78, -18.36, 5.78], ["Ti", 13.05, -9.2, -1.14], ["Ti", 14.48, -8.36, 1.14], ["Ti", 4.33, -9.17, -5.77], ["Ti", 7.23, -15.87, 10.34], ["Ti", 14.46, -6.67, 3.45], ["Ti", 13.0, -5.82, 5.74], ["Ti", 2.93, -6.63, -1.17], ["Ti", 11.57, -3.32, 5.76], ["Ti", 4.35, -10.92, 14.94], ["Ti", 11.65, -1.67, 8.07], ["Ti", 15.95, -10.87, 1.14], ["Ti", 5.83, -11.68, -5.73]]}, "notes_on_the_results": {"doubts": ["In r²SCAN, PBEsol and LDA a higher range of η moves the value by over 20%.", "The perfect crystal should give zero, but gives 6.5 µΩ·cm in PBEsol and 6.9 µΩ·cm in LDA, as the fit can take low transitions between a crystal's own bands for scattering. This value may be too high by about as much."]}, "run_times": ["relaxations with the learned potential PET-MAD, and not DFT, 4 runs (192 atoms): 18 to 35 s each on 4 vCPUs (AMD EPYC, Intel Xeon).", "PBEsol relaxation, in VASP, 8 runs (192 atoms): 691 to 3,169 s each on 32 vCPUs (AMD EPYC, Intel Xeon).", "r²SCAN single point with optical matrix elements, in VASP, 6 runs (192 atoms): 4,012 to 5,222 s each on 32 vCPUs (AMD EPYC, Intel Xeon).", "PBEsol single point with optical matrix elements, in VASP, 6 runs (192 atoms): 3,049 to 4,865 s each on 32 vCPUs (AMD EPYC).", "LDA single point with optical matrix elements, in VASP, 6 runs (192 atoms): 2,525 to 4,489 s each on 32 vCPUs (AMD EPYC, Intel Xeon)."]}